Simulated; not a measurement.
{"formula": "CoNi6Pd", "space_group": "P4/mmm", "property": "optical response and colour of a metal", "method": {"name": "r²SCAN", "program": "dft", "known_error": "In our tests on 21 metals, its reflectance near 633 nm missed the measured one by 4 percentage points in the median, but by 19 to 28 in copper, TiN and AuAl₂, and in an earlier test by 38 in VN."}, "notes": ["The spectrum is that of independent particles, without local fields or spin–orbit coupling. The free electrons' damping isn't calculated, but taken as 0.1 eV. The transitions between bands are smeared by 0.1 eV, and their lifetimes, which would smooth peaks and dips, are left out.", "A reflectance is a flat surface's at normal incidence, and the colour is that of its mirror reflection in daylight. They and ε are means over polarisations. The film is free-standing and has that mean ε, and the sunlight is AM1.5G. The sphere is far smaller than the wavelength, and a value for a range is a mean over photon energy.", "These are the figures of the magnetic order that is given, and can change much with that order. The plasma energy and colour can be far off if the moments are false.", "The lowest plasmon is taken as the first energy at which ε₁ rises through zero with an ε₂ under 2, or under 5 if that zero is sharp.", "The remaining notes are on the crystal's structure and ground state.", "r²SCAN puts the magnetic metals Cr, Fe and Co too low in energy beside many of their compounds, so one that has been made can seem unstable, most of all where that element is among its competing phases.", "r²SCAN can give a metal moments that are too large, or that the real one lacks, and can choose the wrong order."], "values": {"unscreened_plasma_energy_of_free_electrons_eV": 6.39, "least_unscreened_plasma_energy_over_polarisations_eV": 6.2, "polarisation_of_plasmon_and_onset": "none, as they are those of the mean ε", "lowest_plasmon_eV": null, "interband_onset_eV": null, "reflectance_percent": {"450 nm": 67, "550 nm": 70, "633 nm": 72, "650 nm": 73}, "permittivity_at_633_nm": {"ε1": -17, "ε2": 22}, "interband_ε2": {"0.5 eV": 80, "0.75 eV": 41, "1 eV": 37, "1.25 eV": 35, "1.5 eV": 29, "2 eV": 21, "3 eV": 10, "5 eV": 4.4}, "plasmonic_quality_−ε1/ε2_at_633_nm": 0.78, "colour_CIELAB": {"L*": 87, "a*": 0, "b*": 3, "C*": 3}, "sunlight_absorbed_by_an_opaque_piece_percent": 26, "daylight_through_a_10_nm_film_percent": 20, "width_of_hyperbolic_range_eV": 0.0, "absorption_of_a_small_sphere_in_water_um2_per_um3": {"400 to 700 nm": 14, "700 to 1350 nm": 3.2}, "mean_interband_ε2_from_800_to_2500_nm": 40}, "structure": {"cell": {"a": 3.571, "c": 7.003}, "sites": [["Co", "1a", 0, 0, 0], ["Ni", "1c", 0.5, 0.5, 0], ["Ni", "1d", 0.5, 0.5, 0.5], ["Ni", "4i", 0, 0.5, 0.2369], ["Pd", "1b", 0, 0, 0.5]], "relaxed_in": "r²SCAN", "starting_structure": "a calculated one from the Alexandria database"}, "ground_state": {"method": "r²SCAN", "program": "dft", "energy_above_hull_meV_per_atom": 29, "magnetic_order": "ferromagnetic"}, "notes_on_the_results": {"notes": ["The free electrons' plasma energy is 6.39 eV (6.5 across c and 6.2 along c). The mean ε₁ first rises through zero at 9.52 eV, but with an ε₂ of 2.4 that is too damped to count as a plasmon. With such a loss a zero counts only if its width is under a fifth of its energy, and this one's width is more than that energy. The mean ε has no plasmon up to 24 eV.", "The mean ε₂ of the transitions between bands is already over 1 at 0.3 eV, the lowest energy that is looked at, so no onset is given.", "The absorption of a small sphere of it in water has no strong, clear peak between 0.5 and 5 eV, but rises to 110 μm² per μm³ by 5 eV. The sphere's plasmon needs ε₁ near −3.5 and a small ε₂."]}, "run_times": {"this_property": ["r²SCAN single point with independent-particle optics (8 atoms, 968 k-points, 484-point k-mesh for the optics, 146 bands, k·p interpolation between the k-points, spin-polarised): 3.2 min on 4 vCPUs (AMD EPYC)."]}}